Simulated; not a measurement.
{"material": "amorphous Hf₈₅Mg₁₀La₅ oxide", "nominal_atomic_percent": {"Hf": 29.57, "La": 1.74, "Mg": 3.48, "O": 65.22}, "how_its_cells_were_made": "The learned potential PET-MAD-S 1.6 cooled 6 melts of about 100 atoms (starting temperature 4200 to 4500 K) at 93 to 98 K/ps, with its pressure corrected to DFT's, to 45% of their starting temperature, and then to 300 K in a few ps. VASP, in r²SCAN+rVV10 without spin, then relaxed each glass's atoms and volume at 0 K. Springs kept the hot anions from pairing. So fast a quench leaves more disorder than a real glass has, and the composition may really crystallise or unmix.", "cell": "Number 2 of 6. One cell's values scatter about the glass's.", "atoms_in_the_cell": {"Hf": 29, "La": 2, "Mg": 4, "O": 65}, "structure": {"method": "A learned potential's quench, last relaxed in r²SCAN+rVV10 by our DFT code.", "cubic_cell_side_angstrom": 10.689, "positions_angstrom": {"Hf": [[8.83, 9.37, 9.77], [1.66, 3.33, 6.22], [2.95, 2.83, 0.08], [8.16, 0.09, 2.45], [10.61, 1.27, 10.41], [3.08, 3.93, 3.33], [3.26, 10.46, 1.05], [10.64, 4.78, 9.34], [8.18, 2.04, 8.16], [3.53, 0.49, 4.24], [2.48, 8.15, 5.78], [9.26, 6.64, 1.29], [1.18, 8.27, 10.48], [0.27, 6.25, 4.2], [3.03, 7.68, 2.6], [10.51, 0.22, 5.51], [6.3, 8.1, 1.06], [0.91, 1.6, 2.72], [7.24, 5.73, 9.52], [7.77, 5.38, 6.47], [7.81, 7.94, 4.23], [5.74, 5.17, 1.85], [9.24, 3.51, 3.63], [7.92, 3.06, 0.59], [5.14, 2.94, 7.83], [10.39, 7.45, 7.26], [6.16, 0.37, 10.37], [4.65, 5.88, 5.54], [7.11, 0.41, 5.46]], "La": [[2.36, 0.28, 8.08], [3.5, 6.07, 9.25]], "Mg": [[6.92, 8.49, 7.55], [1.58, 5.28, 1.21], [6.35, 2.96, 4.08], [0.22, 9.24, 2.84]], "O": [[3.42, 2.33, 7.08], [7.93, 7.44, 10.41], [1.26, 10.68, 3.95], [6.72, 9.79, 8.95], [8.64, 0.77, 9.75], [7.72, 1.51, 3.85], [5.56, 6.61, 10.44], [6.42, 4.33, 0.13], [3.81, 7.37, 4.49], [0.96, 4.38, 7.69], [9.65, 7.65, 3.12], [7.95, 3.88, 5.13], [7.36, 6.62, 2.2], [1.1, 7.25, 8.69], [1.82, 4.45, 10.18], [3.27, 10.03, 5.93], [9.91, 5.19, 2.68], [2.06, 5.75, 3.05], [5.03, 9.59, 0.63], [1.57, 0.99, 0.87], [1.77, 9.08, 1.6], [4.9, 7.03, 2.18], [4.17, 3.8, 9.34], [0.84, 1.5, 6.63], [0.19, 4.26, 4.86], [3.04, 4.62, 5.31], [6.56, 2.16, 9.43], [1.51, 1.99, 9.41], [7.59, 9.76, 0.69], [9.71, 2.56, 1.53], [0.65, 9.26, 6.51], [9.3, 5.87, 8.11], [0.12, 10.12, 9.55], [8.83, 0.86, 6.59], [2.7, 9.48, 9.88], [3.48, 1.46, 2.31], [6.92, 9.17, 2.94], [8.99, 9.92, 4.35], [2.32, 2.31, 4.34], [5.07, 4.46, 3.71], [10.08, 0.13, 1.87], [7.39, 3.82, 2.44], [7.57, 4.01, 8.08], [3.77, 9.63, 2.97], [6.47, 1.55, 7.01], [6.66, 6.57, 7.78], [5.32, 1.22, 4.66], [4.15, 1.15, 10.27], [9.17, 6.77, 5.57], [1.63, 3.38, 1.94], [3.73, 6.99, 7.0], [6.62, 6.46, 5.06], [8.81, 4.95, 10.68], [10.23, 1.85, 4.17], [1.09, 6.64, 6.03], [8.9, 8.61, 7.93], [5.56, 4.41, 6.6], [1.41, 8.02, 3.96], [0.22, 6.23, 0.21], [9.68, 2.93, 9.42], [2.64, 6.96, 0.61], [9.99, 8.48, 0.6], [6.98, 1.39, 1.29], [6.89, 9.13, 5.73], [3.94, 4.26, 1.4]]}}, "density": {"method": "The volume that VASP's r²SCAN+rVV10 gave after the learned potential's quench.", "known_error": "It was 4% from the measured density (root mean square) in 45 oxide glasses and dense films.", "g_per_cm3": 8.96}, "thermal_conductivity": {"method": "Calculated by the harmonic theory of Allen and Feldman, in r²SCAN+rVV10 without spin, by our plane-wave PAW DFT code. That relaxed the cell's atoms again at its volume, to 0.003 eV/Å, and found its force constants by perturbation theory, at 500 eV and Γ. They were interpolated to 4×4×4 wavevectors, with the long-ranged forces of the Born charges. A mode's diffusivity sums its couplings to the others by the heat flux, and we gave that sum's delta function a Gaussian's standard deviation of 1.1 meV, which is four spacings of the lower half of the modes. The modes have Bose–Einstein statistics, and the structure is frozen at every temperature. Anharmonicity, the long free paths of sound waves, any electrons' heat and a film's interfaces are left out.", "known_error": "It usually reads low, and it failed its check on films. For about 55 bulk oxide glasses at room temperature, it gave a median 0.8 of the measured value, and 0.65 to 1.1 for eight in ten. About a quarter of those were measured as diffusivities, which we multiplied by our own heat capacities. For 19 oxide and nitride films the median was 0.8 too, but that range was 0.5 to 1.6, and it predicted the changes between one laboratory's films no better than assuming none. In–Zn and In–Ga–Zn oxides read 0.45 to 0.75, and no oxide of Hf or Zr could be checked. Other temperatures are nearly unchecked, and the cold values can be much lower still, as Si₃N₄'s was at 100 K.", "at_300_k_w_per_m_k": 0.853, "along_x_y_and_z_at_300_k_w_per_m_k": [0.823, 0.893, 0.843], "by_temperature_w_per_m_k": {"100 K": 0.407, "150 K": 0.568, "200 K": 0.694, "250 K": 0.786, "300 K": 0.853, "400 K": 0.936, "500 K": 0.982, "600 K": 1.01}}, "dielectric_response": {"method": "Perturbation theory in r²SCAN+rVV10 by our DFT code, on a shifted 2×2×2 mesh, with the ions' part from the harmonic modes at Γ. One soft mode can dominate that part in a cell.", "known_error": "These weren't themselves checked against measurements. In 356 oxide cells both constants were a median 2% above those of a method in VASP, whose static constant erred by about 25% against measured oxides. That one was 1.6 to 1.8 times too high for five of nine films with much La or Zr, and only 0.4 to 0.6 of the four highest measured constants, those of Nb₂O₅, SrTa₂O₆, LaLuO₃ and a bismuth borate.", "electronic_dielectric_constant": 4.31, "static_dielectric_constant": 22.1, "mean_born_charges_e": {"Hf": 4.95, "La": 4.32, "Mg": 2.16, "O": -2.47}}, "run_times": ["r²SCAN+rVV10 relaxation, perturbation theory with a field and Allen–Feldman sums in our DFT code (100 atoms): 918 s on 16 vCPUs (AMD EPYC)."]}